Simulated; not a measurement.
{"formula": "TlInGeSe3", "space_group": "P2_1/m", "property": "electric field gradients and quadrupole couplings", "method": {"name": "r²SCAN+rVV10", "program": "dft", "known_error": "In our tests on 74 crystals, 83 quadrupole couplings of various elements lay typically 10% from the measured ones, and within 25% four times in five, though small ones can be far off."}, "notes": ["The gradients are for atoms at rest. Vzz is the tensor's principal value of largest size. A coupling is the size of eQVzz/h, for the isotope's tabulated quadrupole moment Q (Stone, IAEA, INDC(NDS)-0833, 2021). A site's number counts its element's sites in the structure's order.", "Spin–orbit coupling is left out, which can move the gradients at and beside Tl and In. In our tests it moved some heavy elements' by next to nothing, and Bi's in Bi₂Se₃ by over half.", "We haven't compared a gradient at Tl with measurement, so the known error doesn't cover it.", "The remaining notes are on the crystal's structure and ground state.", "Without spin–orbit coupling, a narrow gap in r²SCAN+rVV10 of a compound of Sb, Te, Hg or Tl can be too wide as well as too narrow."], "values": {"sites": {"Tl": {"Vzz_1e21_V_per_m2": -8.79, "asymmetry": 0.4}, "In": {"Vzz_1e21_V_per_m2": 1.55, "asymmetry": 0.04, "Vzz_axis": "towards a neighbouring Se", "isotope": "115In", "quadrupole_coupling_size_MHz": 29.0, "highest_NQR_line_MHz": 4.83}, "Ge": {"Vzz_1e21_V_per_m2": -7.48, "asymmetry": 0.09, "isotope": "73Ge", "quadrupole_coupling_size_MHz": 35.5, "highest_NQR_line_MHz": 5.91}, "Se1": {"Vzz_1e21_V_per_m2": 13.6, "asymmetry": 0.06}, "Se2": {"Vzz_1e21_V_per_m2": -3.0, "asymmetry": 0.44}, "Se3": {"Vzz_1e21_V_per_m2": -11.5, "asymmetry": 0.79}}}, "structure": {"cell": {"a": 8.227, "b": 3.884, "c": 10.759, "beta": 108.28}, "sites": [["Tl", "2e", 0.2343, 0.25, 0.2809], ["In", "2e", 0.6298, 0.25, 0.1535], ["Ge", "2e", 0.1307, 0.25, 0.5521], ["Se", "2e", 0.1184, 0.25, 0.7789], ["Se", "2e", 0.6172, 0.25, 0.8977], ["Se", "2e", 0.6522, 0.25, 0.4207]], "relaxed_in": "r²SCAN+rVV10", "starting_structure": "a calculated one from the Open Quantum Materials Database"}, "ground_state": {"method": "r²SCAN+rVV10", "program": "dft", "energy_above_hull_meV_per_atom": 30, "magnetic_order": "none"}, "notes_on_the_results": {"notes": ["By Löwdin's projections, In's p orbital along the axis of Vzz holds 0.53 electrons, and the two across it 0.54 each on average. These counts move charge from anions to cations, so they compare only between sites with like neighbours, and to about 0.03 electron. In our tests an imbalance of under 0.2 electron followed the gradient poorly."]}, "run_times": {"this_property": ["r²SCAN+rVV10 single point with electric field gradients (12 atoms, 120 k-points): 18 s on 16 vCPUs (Intel Xeon).", "r²SCAN+rVV10 single point (12 atoms, 120 k-points): 14 s on 16 vCPUs (Intel Xeon).", "Together these used 8.5 vCPU-minutes."]}}